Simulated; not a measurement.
{"formula": "In2GaCrO6", "space_group": "R3", "property": "band gap and magnetic moments under pressure", "method": {"name": "r²SCAN+U (U = 1 eV on Cr), from cells of slightly less and more volume with the shape and atoms relaxed, at 0 K", "program": "dft", "known_error": "In our tests of r²SCAN on nine mostly stiff crystals without moments, the gap's dE/d ln V was on average 1.0 eV from the measured one and its dE/dP 7 meV per GPa, though a soft crystal's error per GPa can be many times that, and those tests say nothing of a magnet's slopes."}, "notes": ["The remaining notes are on the crystal's structure and ground state.", "In our tests on oxides, the gap in r²SCAN with a U missed measured ones by 0.5 eV on average, and was about as often too wide as too narrow.", "r²SCAN+U can choose the wrong magnetic order, or give one to a crystal that really has none."], "caution": "The crystal's structure or ground state is in some doubt; see the notes after the results.", "values": {"gap_slope_with_pressure_meV_per_GPa": 7.2, "gap_slope_with_log_volume_eV": -1.35, "least_direct_gap_slope_with_log_volume_eV": -2.24, "log_moment_slope_with_log_volume": 0.16, "hydrostatic_bulk_modulus_GPa": 188}, "structure": {"cell": {"a": 5.255, "c": 13.786}, "sites": [["In", "3a", 0, 0, 0], ["In", "3a", 0, 0, 0.4978], ["Ga", "3a", 0, 0, 0.2161], ["Cr", "3a", 0, 0, 0.7119], ["O", "9b", 0.0552, 0.3496, 0.2835], ["O", "9b", 0.0565, 0.7057, 0.784]], "relaxed_in": "r²SCAN+U (U = 1 eV on Cr)", "starting_structure": "a calculated one from the Alexandria database"}, "ground_state": {"method": "r²SCAN+U", "program": "dft", "energy_above_hull_meV_per_atom": 45, "band_gap_eV": 2.07, "magnetic_order": "ferromagnetic", "kind_of_order_is_decided_in_this_method": false}, "notes_on_the_results": {"notes": ["With 2% less and more volume (steps of 0.02 in ln V), and the shape and atoms relaxed, in the same magnetic order, the pressure changes by +3.92 and −3.62 GPa, which is a bulk modulus of 188 GPa. Each 1% of volume changes a by 0.25% and c by 0.51%.", "The r²SCAN+U gap changes by +24 meV when squeezed and by −30 meV when stretched, so dE/d ln V is −1.35 eV and dE/dP is 7.2 meV per GPa.", "The least direct gap changes by +41 meV when squeezed and by −48 meV when stretched, so its dE/d ln V is −2.24 eV and its dE/dP is 11.9 meV per GPa.", "The integral of the spin density's size, which is 0.32 μB per atom, changes by −0.32% when squeezed and by +0.34% when stretched, so d ln m/d ln V is 0.16. The net moment doesn't change.", "The remaining notes are on the crystal's structure and ground state.", "The magnetic order is undecided, since the lowest states are too close to rank with confidence.", "The gap depends on the order: in r²SCAN+U and on the same k-points, another state, with opposed spins and no net moment, has a gap that is 0.15 eV wider."]}, "run_times": {"this_property": ["r²SCAN+U relaxation in a fixed cell, 5 runs (10 atoms, 7×7×7 k-mesh, spin-polarised): from 12 s (2 steps) to 45 s (5 steps) on 16 vCPUs, summing to 2.1 min.", "r²SCAN+U single point with band energies, 3 runs (10 atoms, 7×7×7 k-mesh, spin-polarised): from 7 s to 18 s (both of those: bands at 52 k-points) on 16 vCPUs, summing to 38 s.", "Together these used 44 vCPU-minutes."]}}